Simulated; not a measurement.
{"formula": "SrMgAg4In2", "space_group": "R-3m", "property": "optical response and colour of a metal", "method": {"name": "r²SCAN", "program": "dft", "known_error": "In our tests on 21 metals, its reflectance near 633 nm missed the measured one by 4 percentage points in the median, but by 19 to 28 in copper, TiN and AuAl₂, and in an earlier test by 38 in VN."}, "notes": ["The spectrum is that of independent particles, without local fields or spin–orbit coupling. The free electrons' damping isn't calculated, but taken as 0.1 eV. The transitions between bands are smeared by 0.1 eV, and their lifetimes, which would smooth peaks and dips, are left out.", "A reflectance is a flat surface's at normal incidence, and the colour is that of its mirror reflection in daylight. They and ε are means over polarisations. The film is free-standing and has that mean ε, and the sunlight is AM1.5G. The sphere is far smaller than the wavelength, and a value for a range is a mean over photon energy. The dip is the lowest clear local minimum from 390 to 750 nm, and its place is only rough.", "r²SCAN puts the filled d bands of Ag too high, so any transitions from them begin too low, in a true metal by some tenths of an eV.", "The lowest plasmon is taken as the first energy at which ε₁ rises through zero with an ε₂ under 2, or under 5 if that zero is sharp. The strongest peak of energy loss can lie far higher. Over 8 eV ε₁ often grazes zero, so the plasmon can be many eV wide, and another zero could have counted. Its energy hasn't been tested against measurement."], "values": {"unscreened_plasma_energy_of_free_electrons_eV": 5.98, "least_unscreened_plasma_energy_over_polarisations_eV": 4.75, "polarisation_of_plasmon_and_onset": "across c", "lowest_plasmon_eV": 8.18, "interband_onset_eV": null, "reflectance_percent": {"450 nm": 64, "550 nm": 56, "633 nm": 74, "650 nm": 76}, "permittivity_at_633_nm": {"ε1": -12, "ε2": 12}, "dip_in_reflectance": {"wavelength_nm": 540, "reflectance_percent": 55}, "interband_ε2": {"0.5 eV": 78, "0.75 eV": 37, "1 eV": 23, "1.25 eV": 22, "1.5 eV": 17, "2 eV": 11, "3 eV": 7.3, "5 eV": 2.8}, "plasmonic_quality_−ε1/ε2_at_633_nm": 0.98, "colour_CIELAB": {"L*": 82, "a*": 11, "b*": -2, "C*": 12}, "sunlight_absorbed_by_an_opaque_piece_percent": 27, "daylight_through_a_10_nm_film_percent": 33, "width_of_hyperbolic_range_eV": 0.0, "absorption_of_a_small_sphere_in_water_um2_per_um3": {"400 to 700 nm": 20, "700 to 1350 nm": 3.2}, "mean_interband_ε2_from_800_to_2500_nm": 31}, "structure": {"cell": {"a": 4.73, "c": 27.615}, "sites": [["Sr", "3a", 0, 0, 0], ["Mg", "3b", 0, 0, 0.5], ["Ag", "6c", 0, 0, 0.1348], ["Ag", "6c", 0, 0, 0.4024], ["In", "6c", 0, 0, 0.2433]], "relaxed_in": "r²SCAN", "starting_structure": "a calculated one from the Alexandria database"}, "ground_state": {"method": "r²SCAN", "program": "dft", "energy_above_hull_meV_per_atom": 83, "magnetic_order": "none"}, "notes_on_the_results": {"notes": ["The free electrons' plasma energy is 5.98 eV (6.5 across c and 4.7 along c). The plasmon is given for light polarised across c, where the crystal conducts best. With the transitions between bands, the lowest plasmon lies at 8.18 eV, where that polarisation's ε₁ rises through zero and ε₂, with the free electrons' part, is 1.5. By axis, the lowest plasmons are: none under 8 eV across c and 7.67 eV (a zero at 1.00 eV is too damped) along c.", "For light polarised across c, the ε₂ of the transitions between bands is already over 1 at 0.3 eV, the lowest energy that is looked at, so no onset is given. A clear window, in which it stays under 1 just above the plasmon, is looked for only where the plasmon lies under 5 eV.", "At 633 nm, depending on the polarisation, it reflects 77% across c and 69% along c, a contrast of 8 points.", "Between 0.5 and 5 eV, a small sphere of it in water absorbs with its most prominent peak at 4.67 eV, where its cross-section for each volume is 157 μm² per μm³ and ε is −2.5 + 2.6i for the polarisation that absorbs most. The sphere's plasmon needs ε₁ near −3.5 and a small ε₂.", "From 7.68 eV to 8 eV, the highest that is looked at, ε₁ is negative for one polarisation and positive for another, and that is the widest of several such stretches. But to count as hyperbolic it has to be larger in size than ε₂ in both, and no such range is 0.05 eV wide. Within that stretch it comes nearest at 7.82 eV, where ε is −0.18 + 1.5i across c and 0.19 + 1.5i along c."]}, "run_times": {"this_property": ["r²SCAN single point with independent-particle optics (8 atoms, 392 k-points, 119 bands, k·p interpolation between the k-points): 83 s on 4 vCPUs (AMD EPYC)."]}}